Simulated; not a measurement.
{"formula": "Mg3Pt3In", "space_group": "R-3m", "property": "orbital make-up of the electronic states", "method": {"name": "r²SCAN, with Löwdin's projections of the states", "program": "our DFT code", "known_error": "In our tests on 61 crystals, our DFT code and VASP agreed within 0.05 eV on a centre and 1 point on a share nine times in ten, but another choice of orbitals often changes a share by 10 to 60% of itself, and typically moves a centre by 0.1 eV, or by 0.3 for an early metal's d and 0.7 for a metal's p."}, "notes": ["Our DFT code projects the states on free atoms' orbitals, made orthogonal by Löwdin's method, and our own script averages over energy, so counts and shares are approximate.", "A shell's centre is the mean energy of the middle 80% of its filled states, over all its element's atoms, and its marks are the means around their 10% and 90% points. Its count includes its share of the bonds, so a formally empty shell has one too.", "Energies are from the Fermi level, and states are counted down to −12 eV, or −17 for In 5s and In 5p. A shell may have gaps between its marks, so its centre is a mean and needn't be a level. Weight in a distant band can pull a mark far out, and the centre too.", "Densities of states are of both spins, and are converged to about 5%, except beside narrow peaks and in dips. Those at the Fermi level are averaged over about 0.1 eV, so beside a steep edge they take in its tail.", "These states are calculated without spin–orbit coupling, which would split In 5p and Pt 5d."], "caution": "Some of these results are doubtful; see the notes after them.", "structure": {"cell": {"a": 8.952, "c": 5.471}, "sites": [["Mg", "9d", 0.5, 0, 0.5], ["Pt", "9e", 0.5, 0, 0], ["In", "3b", 0, 0, 0.5]], "relaxed_in": "r²SCAN", "starting_structure": "a calculated one from the Alexandria database"}, "values": {"filled_shells": {"Pt 5d": {"electrons_per_atom": 9.4, "centre_eV": -3.55, "lower_mark_eV": -5.0, "upper_mark_eV": -2.2}, "In 5s": {"electrons_per_atom": 1.3, "centre_eV": -6.75, "lower_mark_eV": -8.8, "upper_mark_eV": -2.0}, "In 5p": {"electrons_per_atom": 2.7, "centre_eV": -3.77, "lower_mark_eV": -6.6, "upper_mark_eV": -0.7}}, "states_at_the_fermi_level_per_eV_per_atom": 0.41, "mean_states_per_eV_per_atom_in_ranges_from_the_fermi_level": {"−1.5 to 0 eV": 0.3, "−0.3 to 0 eV": 0.32, "0 to 0.3 eV": 0.35, "0 to 1.5 eV": 0.34}, "shares_at_the_fermi_level_percent": {"Pt 5d": 30, "In 5p": 14, "In 5s": 4, "the rest": 52}, "states_at_the_fermi_level_per_eV_per_atom_of_its_element": {"Pt 5d": 0.29, "In 5s": 0.12, "In 5p": 0.41}}, "ground_state": {"method": "r²SCAN", "program": "our DFT code", "energy_above_hull_meV_per_atom": 87, "magnetic_order": "none"}, "notes_on_the_results": {"notes": ["Within 1.5 eV of the Fermi level the density of states, per eV and atom and averaged over about 0.1 eV, is highest (0.58) at −0.70 eV. It stays above half of that from −0.88 to −0.48 eV. Within 1.5 eV of the Fermi level it is lowest (0.18) at −1.05 eV.", "The rest of the states lies in shells that aren't named, such as most elements' outer s, or in no orbital, as between the atoms. At the Fermi level it is so large that the named shells are a poor description. Most metals' empty p shells aren't projected on, so their neighbours' counts and shares take in part of that weight."]}, "run_times": {"this_property": ["Our DFT code, r²SCAN single point with density of states (7 atoms, 8×8×8 k-mesh, 15×15×15 k-mesh for the density of states): 14 s on 16 vCPUs (Intel Xeon)."]}}